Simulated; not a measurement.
{"formula": "Na14Cd2O9", "space_group": "P-3", "property": "point defect", "of": {"defect": "Cd on Na's site", "site": ["Na", "6g", 0.0411, 0.3583, 0.0922]}, "method": {"name": "HSE06 supercell at one k-point, with the atoms held where r²SCAN left them after a search in PBEsol, and corrected for its size", "program": "VASP 6.6.1, with our DFT code for the band gap and the permittivities, and pydefect 0.10.1 for the correction"}, "notes": ["Only the nearest neighbours are listed, so longer bonds may be left out.", "The remaining notes are on the crystal's structure and ground state.", "The gap of an oxide of Zn, Cd, In or tetravalent Sn in r²SCAN is often half the real one."], "caution": "Some of these results are doubtful; see the notes after them.", "structure": {"cell": {"a": 6.728, "c": 9.374}, "sites": [["Na", "2c", 0, 0, 0.2539], ["Na", "6g", 0.0411, 0.3583, 0.0922], ["Na", "6g", 0.0609, 0.6867, 0.4094], ["Cd", "2d", "1/3", "2/3", 0.7403], ["O", "1a", 0, 0, 0], ["O", "2d", "1/3", "2/3", 0.9753], ["O", "6g", 0.0388, 0.6947, 0.6598]], "relaxed_in": "r²SCAN", "starting_structure": "a calculated one from the Materials Project"}, "values": {"host_band_gap_eV": 2.89, "stable_charges": [1, 0], "transition_levels": [{"charges": "+1/0", "above_valence_band_eV": 2.79, "below_conduction_band_eV": 0.09, "kind": "shallow donor"}]}, "ground_state": {"method": "r²SCAN", "program": "our DFT code", "energy_above_hull_meV_per_atom": 2, "magnetic_order": "none"}, "notes_on_the_results": {"notes": ["Charges from +1 to −1 were calculated, in a supercell of 75 atoms whose images lie 11.5 Å apart. There, at one mean-value k-point, away from Γ, VASP relaxed 13 defect structures with PBEsol, and then, with r²SCAN, the best at each charge that the defect held. A relaxation stops, often at its first step in the second functional, once it is predicted to gain under 4 meV more in the first or 8 meV in the second, and that gain is counted. One that runs out of steps may have up to 50 meV left. The size correction (after Kumagai and Oba) uses a static permittivity of 6.6 to 7.7 by axis. Of three sites it is on the one that is lowest at a charge of +1, by 0.03 and 0.15 eV in PBEsol. Its other charges were started only there, and on another site its levels may differ.", "VASP then ran HSE06 on three of the defect's structures and on the perfect cell, with the atoms held. Those are the states that were stable in r²SCAN or might become so, and the hybrid hasn't tested any other charge. The valence-band top is the perfect cell's highest level, moved by r²SCAN's step from its k-point to the true top, and the gap of 2.9 eV is HSE06's by our DFT code.", "As the Fermi level rises through the gap, the defect's charge goes from +1 to 0. (+1/0) is shallow: no deeper state of its electron was found, and a hydrogen-like model with a calculated band mass of 0.36 free-electron masses binds it by roughly 0.091 eV. No negative state was found to be stable in the gap (though the crossing (+1/−1) lies only 0.27 eV inside the conduction band).", "Counting from the valence-band top, the study from r²SCAN's energies, in the same gap, has (+1/0) shallow, about 0.091 eV from the conduction-band bottom by a hydrogen-like model.", "At a charge of +1, it has 4 O at 2.21 to 2.38 Å and 1 Na at 2.84 Å, where Na had 4 O at 2.30 to 2.52 Å and 1 Na at 2.74 Å.", "At a charge of −1 the extra electrons spread widely from each of the search's usual starting structures that settled in PBEsol, whose conduction band lies too low. So four distorted starting structures were relaxed again at a k-point where that band lies 0.67 eV higher. The lowest structure that kept those electrons localised was relaxed in r²SCAN at the usual k-point, and kept them there too.", "A shallow level's depth isn't the hybrid's own, since the model takes its mass and permittivity from the study in r²SCAN. HSE06 often makes so wide a gap too narrow, by a few tenths of an eV or, in the widest, by over 2 eV, so levels may lie further from one edge or both than is given, and one just inside the true gap may be missed."], "on_the_method": {"known_error": "This sort of defect wasn't checked systematically, but donors' levels deeper than 0.1 eV were 0.3 eV from measured ones on average, and anion vacancies' 0.5 eV."}}, "run_times": {"this_property": ["Our DFT code, r²SCAN single point (25 atoms, 24 k-points): 13 s on 4 vCPUs (AMD EPYC).", "Our DFT code, HSE06 single point (25 atoms, 24 k-points): 55 s on 16 vCPUs (AMD EPYC).", "Our DFT code, r²SCAN single point with band energies (25 atoms, 48 k-points, bands at 4 k-points): 16 s on 4 vCPUs (AMD EPYC).", "Our DFT code, r²SCAN DFPT Γ-point phonons, permittivity and Born charges with their ground state (25 atoms, 48 k-points, further k-points of its own for the field's response): 73 s on 16 vCPUs (AMD EPYC).", "pydefect, finite-size charge corrections, 15 runs: 2 to 4 s each on 4 vCPUs, summing to 42 s.", "Its runs, timed or not, include those on the perfect crystal, and the semilocal search for the defect's structures."]}}